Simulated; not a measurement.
{"formula": "Mg2ZnTe3", "space_group": "Cc", "property": "point defect", "of": {"defect": "Mg vacancy", "site": ["Mg", "4a", 0, 0.0841, 0]}, "method": {"name": "r²SCAN+rVV10 supercell at one k-point, searched from several starting structures in PBEsol, corrected for its size, and set against HSE06's band edges", "program": "VASP 6.6.1, with our DFT code for the band edges and the permittivity, and pydefect 0.10.1 for the correction", "known_error": "This sort of defect wasn't checked systematically, but donors' levels deeper than 0.1 eV were 0.4 eV from measured ones on average, and anion vacancies' 0.6 eV, and localised holes were up to 0.8 eV too deep; formation energies were 0.5 eV off for Schottky and Frenkel pairs, nearly all in halides, and a like calculation of neutral oxygen vacancies was 0.8 eV off."}, "notes": ["At a charge of 0 or above, the vacancy's holes can bond the anions around it in many ways. So further starting structures brought those anions together, or moved one towards the empty site. The most promising new structures, if any, were also relaxed in r²SCAN+rVV10, and count where it finds them clearly lower. A still lower one isn't ruled out.", "The remaining notes are on the crystal's structure and ground state.", "The gap in r²SCAN+rVV10 is typically 20 to 30% too narrow, by our tests.", "With spin–orbit coupling a gap in r²SCAN+rVV10 is usually too narrow, so it needn't be nearer the real one than the gap without."], "caution": "Some of these results are doubtful; see the notes after them.", "structure": {"cell": {"a": 7.737, "b": 13.444, "c": 7.714, "beta": 109.17}, "sites": [["Mg", "4a", 0, 0.0841, 0], ["Mg", "4a", 0.0006, 0.253, 0.5006], ["Zn", "4a", 0.0012, 0.4199, 0.0014], ["Te", "4a", 0.3633, 0.4159, 0.1189], ["Te", "4a", 0.3799, 0.2421, 0.6199], ["Te", "4a", 0.3824, 0.077, 0.1364]], "relaxed_in": "r²SCAN+rVV10", "starting_structure": "a calculated one from the Alexandria database"}, "values": {"host_band_gap_eV": 2.93, "stable_charges": null, "transition_levels": [{"charges": "0/-1", "above_valence_band_eV": null, "below_conduction_band_eV": null}, {"charges": "-1/-2", "above_valence_band_eV": 1.36, "below_conduction_band_eV": 1.57, "kind": "hole localised at the defect"}], "formation_energy_with_fermi_level_at_valence_band_top_eV": {"+2": 1.57, "0": null, "-1": 2.62, "-2": 3.97}, "formation_energy_with_fermi_level_in_mid_gap_eV": 1.04, "growth_for_these_energies": {"favours_the_defect": "most", "chemical_potentials_from_elements_at_0_K_eV": {"Mg": -1.97}, "in_equilibrium_with": ["the phases into which the crystal would decompose, in its place", "solid MgTe from the Materials Project", "solid MgTe₂ from the Materials Project"]}, "opposite_growth": {"chemical_potentials_from_elements_at_0_K_eV": {"Mg": -0.99}, "in_equilibrium_with": ["the phases into which the crystal would decompose, in its place", "elemental Zn", "solid MgTe from the Materials Project", "solid ZnTe from the Materials Project"], "adds_to_formation_energy_eV": 0.98}, "unpaired_electrons": {"-1": 1, "-2": 0}, "capture_of_a_carrier": {"charge_before": -1, "captures": "electron", "zero_phonon_line_eV": 1.57, "relaxation_energy_eV": 0.34, "mean_phonon_energy_meV": 22, "huang_rhys_factor": 15.4, "classical_barrier_to_nonradiative_capture_eV": 1.11, "emission_peak_if_radiative_eV": 1.23, "emission_width_at_300_K_eV": 0.32}}, "ground_state": {"method": "r²SCAN+rVV10", "program": "our DFT code", "energy_above_hull_meV_per_atom": 14, "magnetic_order": "none"}, "notes_on_the_results": {"notes": ["Charges from +4 to −2 were calculated, in a supercell of 48 atoms whose images lie 11.8 Å apart. There, at one mean-value k-point, away from Γ, VASP relaxed 44 defect structures with PBEsol, and then, with r²SCAN+rVV10, the best at each charge that the defect held. A relaxation stops, often at its first step in the second functional, once it is predicted to gain under 4 meV more in the first or 8 meV in the second, and that gain is counted. One that runs out of steps may have up to 50 meV left. The size correction (after Kumagai and Oba) uses a static permittivity of 8.2. Of two sites it is on the one that is lowest at a charge of −2, by 0.00 eV in PBEsol. Its other charges were started only there, and on another site its levels may differ.", "Aligned by the mean electrostatic potential, HSE06's valence-band top lies 0.27 eV below r²SCAN+rVV10's, and its conduction-band bottom 0.06 eV above r²SCAN+rVV10's, whose gap is 2.59 eV with the supercell's settings. These values leave out spin–orbit coupling, which narrows the ground state's gap by 0.25 eV. Unless it is said below, a deep level stays put while those edges move, so its depth changes by that edge's shift.", "The level (0/−1) isn't given: a further hole may well be held like the one before it, but this method can't show how deeply. At the level (−1/−2) the hole is localised on a single Te (one with 2 Mg and 1 Zn neighbours). Its energy is taken from the orbital that it empties, in the distorted cell with that orbital filled, since r²SCAN would spread it out, and moves with the valence-band top from r²SCAN to HSE06.", "At a charge of −2, its 4 nearest Te (at first 2.78 Å away) move about 0.2 Å inwards. At a charge of +2, one Te atom nearby moves 3.4 Å, into the empty site, and then has 3 Te at 2.93 to 3.00 Å. At a charge of −1 the defect has the localised hole. 62% of its orbital is on one Te, with 6% on another Te nearby. The first Te's bond to Zn, of 2.59 Å, lengthens by 0.09 Å, and its 2 bonds to Mg, of 2.73 Å, lengthen by 0.10 Å. The Te moves 0.28 Å relative to those neighbours.", "These energies put the crystal 14 meV per atom above its competing phases of other formulas, which is within the functional's error, so it is taken as level with them, which narrows the chemical potentials' range or fixes them.", "At a charge of −1 the defect can capture an electron from the conduction-band bottom, which frees 1.57 eV. The atoms then move, by 4.5 amu^½ Å in mass-weighted distance, and give 0.34 eV to phonons, so the emission peaks at 1.23 eV. Of that relaxation, 0.09 eV is the correction for the cell's size, mostly for the ions' polarisation beyond it. The motion and its forces are only those within the cell. By the forces that set off that motion, the phonons' mean energy is 22 meV, and so the Huang–Rhys factor is 15. That makes the band 0.20 eV wide at half its height in the cold, and 0.32 eV at 300 K. The two states' parabolas cross 1.1 eV up, which is the classical barrier to capture without light. Any error in HSE06's gap passes into these energies. Stiff modes rule the phonons' mean energy, so the Huang–Rhys factor is a lower bound. In our tests in GaN, this method's emission peaks were 0.15 to 0.9 eV too low.", "These further numbers aren't settled. A state at a charge of 0 isn't counted, since this method can't put a further, loosely held hole on the same footing as the trapped first one. If it is counted, then by r²SCAN+rVV10's own states, at +4, +3, +2, +1, 0, −1 and −2, without the trapped one, (+2/0) lies 0.35 eV above the valence-band top, (0/−2) lies 0.86 eV above the valence-band top and the metastable (0/−1) lies 0.86 eV above the valence-band top. A carrier in a wide orbital is counted from its band edge there, and moves with it from r²SCAN to HSE06. The energy of so spread a hole depends on the cell. At its one k-point, the perfect crystal's highest filled level lies 0.07 eV below the valence-band top.", "Whether a charge more positive than 0 is stable isn't known, since that turns on an energy that this method can't give.", "These numbers aren't settled, and are only for information. The charges that came out stable are +2, −1 and −2. With the Fermi level at the valence-band top, the formation energy came out at 2.50 eV or less at a charge of 0. A bound isn't a run's energy, but that of the next charge with a weakly bound carrier added. Counted from the valence-band top, the runs put the level (+2/−1) at 0.35 eV.", "With the Fermi level less than 0.94 eV below the conduction-band bottom its energy is below zero, so it would form until it had pushed the Fermi level back.", "At a charge of +2 it has in effect become Te on Mg's site beside a vacancy of Te. No barrier to that change was calculated, so a plain vacancy may persist, with other levels. Only the nearest neighbours are listed, so longer bonds may be left out. HSE06 often makes so wide a gap too narrow, by a few tenths of an eV or, in the widest, by over 2 eV, so levels may lie further from one edge or both than is given, and one just inside the true gap may be missed. The edges' error also passes into the formation energies of charged states, and of those with a shallow or localised carrier."]}, "run_times": {"this_property": ["Our DFT code, r²SCAN single point, 2 runs (12 atoms): 28 s (3×3×3 k-mesh) and 40 s (5×5×5 k-mesh) on 4 vCPUs.", "Our DFT code, r²SCAN single point with band energies, 3 runs (12 atoms): from 17 s (4×4×4 k-mesh, bands at 4 k-points) to 2.6 min (3×3×3 k-mesh, bands at 80 k-points) on 4 vCPUs, summing to 3.2 min.", "Our DFT code, HSE06 single point with band energies (12 atoms, 3×3×3 k-mesh, bands at 3 k-points): 75 s on 16 vCPUs (AMD EPYC).", "Our DFT code, r²SCAN DFPT Γ-point phonons, permittivity and Born charges with their ground state (12 atoms, 36 k-points, further k-points of its own for the field's response): 8.8 min on 4 vCPUs (Intel Xeon Platinum 8259CL).", "pydefect, finite-size charge corrections, 48 runs: 2 to 4 s each on 4 vCPUs, summing to 1.8 min.", "Its runs, timed or not, include those on the perfect crystal, and any on an element, but not those behind its hull of competing phases."]}}